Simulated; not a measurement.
{"formula": "OsP3O9", "space_group": "P-1", "property": "electric field gradients and quadrupole couplings", "method": {"name": "r²SCAN", "program": "dft", "known_error": "These runs use the DFT code's usual PAW data, as the ground state did."}, "notes": ["The gradients are for atoms at rest. Vzz is the tensor's principal value of largest size. A coupling is the size of eQVzz/h, for the isotope's tabulated quadrupole moment Q (Stone, IAEA, INDC(NDS)-0833, 2021). A site's number counts its element's sites in the structure's order.", "Spin–orbit coupling is left out, which can move the gradients at and beside Os. In our tests it moved some heavy elements' by next to nothing, and Bi's in Bi₂Se₃ by over half.", "The gradients are those of the magnetic state, whose order, uneven filling of the orbitals or slight distortion can give a site a gradient or an asymmetry that the structure's symmetry forbids. Where it makes a site's atoms differ, the largest is given. An NQR line leaves out the hyperfine field of that order, which would split it.", "The gradient at Os depends on how its open d shell is filled, which spin–orbit coupling, left out here, can change. In our tests on four salts of Fe with nearly degenerate d orbitals, the splittings were mostly 1.6 to 3 times too large.", "The remaining notes are on the crystal's structure and ground state.", "The magnetic orders were compared without spin–orbit coupling, which is strong on Os, and can change which is lowest.", "r²SCAN can choose the wrong magnetic order, or give one to a crystal that really has none."], "caution": "The crystal's structure or ground state is in some doubt; see the notes after the results.", "structure": {"cell": {"a": 5.046, "b": 7.035, "c": 10.452, "alpha": 98.95, "beta": 92.19, "gamma": 91.89}, "sites": [["Os", "1a", 0, 0, 0], ["Os", "1g", 0, 0.5, 0.5], ["P", "2i", 0.2412, 0.3073, 0.2306], ["P", "2i", 0.4727, 0.0505, 0.8214], ["P", "2i", 0.4978, 0.3342, 0.6415], ["O", "2i", 0.0869, 0.2676, 0.1031], ["O", "2i", 0.0918, 0.2931, 0.35], ["O", "2i", 0.1828, 0.0781, 0.8436], ["O", "2i", 0.204, 0.3597, 0.627], ["O", "2i", 0.3348, 0.8727, 0.0697], ["O", "2i", 0.3406, 0.6652, 0.4748], ["O", "2i", 0.3827, 0.5134, 0.2381], ["O", "2i", 0.4614, 0.8621, 0.306], ["O", "2i", 0.4882, 0.1716, 0.2286]], "relaxed_in": "r²SCAN", "starting_structure": "a guess, made by putting other elements into another crystal's structure, and relaxing or resizing it with learned potentials"}, "values": {"sites": {"Os1": {"Vzz_1e21_V_per_m2": -34.4, "asymmetry": 0.14, "Vzz_axis": "at 77° to its shortest bond (to O)", "isotope": "189Os", "quadrupole_coupling_size_MHz": 715, "highest_NQR_line_MHz": 358}, "Os2": {"Vzz_1e21_V_per_m2": -34.7, "asymmetry": 0.36, "Vzz_axis": "at 67° to its shortest bond (to O)", "isotope": "189Os", "quadrupole_coupling_size_MHz": 721, "highest_NQR_line_MHz": 368}, "P1": {"Vzz_1e21_V_per_m2": -7.54, "asymmetry": 0.54}, "P2": {"Vzz_1e21_V_per_m2": -7.28, "asymmetry": 0.5}, "P3": {"Vzz_1e21_V_per_m2": -6.81, "asymmetry": 0.7}, "O1": {"Vzz_1e21_V_per_m2": 9.66, "asymmetry": 0.47, "isotope": "17O", "quadrupole_coupling_size_MHz": 5.98, "highest_NQR_line_MHz": 1.73}, "O2": {"Vzz_1e21_V_per_m2": 10.2, "asymmetry": 0.36, "isotope": "17O", "quadrupole_coupling_size_MHz": 6.3, "highest_NQR_line_MHz": 1.85}, "O3": {"Vzz_1e21_V_per_m2": 9.45, "asymmetry": 0.35, "isotope": "17O", "quadrupole_coupling_size_MHz": 5.85, "highest_NQR_line_MHz": 1.71}, "O4": {"Vzz_1e21_V_per_m2": 10.1, "asymmetry": 0.21, "isotope": "17O", "quadrupole_coupling_size_MHz": 6.23, "highest_NQR_line_MHz": 1.85}, "O5": {"Vzz_1e21_V_per_m2": 10.1, "asymmetry": 0.45, "isotope": "17O", "quadrupole_coupling_size_MHz": 6.24, "highest_NQR_line_MHz": 1.81}, "O6": {"Vzz_1e21_V_per_m2": 10.3, "asymmetry": 0.45, "isotope": "17O", "quadrupole_coupling_size_MHz": 6.35, "highest_NQR_line_MHz": 1.84}, "O7": {"Vzz_1e21_V_per_m2": 13.4, "asymmetry": 0.4, "isotope": "17O", "quadrupole_coupling_size_MHz": 8.32, "highest_NQR_line_MHz": 2.42}, "O8": {"Vzz_1e21_V_per_m2": 13.9, "asymmetry": 0.41, "isotope": "17O", "quadrupole_coupling_size_MHz": 8.62, "highest_NQR_line_MHz": 2.51}, "O9": {"Vzz_1e21_V_per_m2": 13.7, "asymmetry": 0.41, "isotope": "17O", "quadrupole_coupling_size_MHz": 8.45, "highest_NQR_line_MHz": 2.46}}}, "ground_state": {"method": "r²SCAN", "program": "dft", "energy_above_hull_meV_per_atom": 18, "magnetic_order": "ferrimagnetic", "kind_of_order_is_decided_in_this_method": false}, "notes_on_the_results": {"notes": ["By Löwdin's projections in the DFT code, Os1's d orbitals hold 6.28 electrons, and dxy + dx²−y² − (dxz + dyz)/2 − dz² is −0.73, with z along the axis of Vzz; Os2's d orbitals hold 6.26 electrons, and dxy + dx²−y² − (dxz + dyz)/2 − dz² is −0.69, with z along the axis of Vzz. These counts move charge from anions to cations, so they compare only between sites with like neighbours, and to about 0.03 electron. A positive imbalance makes Vzz more positive, but uneven p orbitals, which aren't counted, often outweigh it.", "We haven't compared a gradient at Os1 and Os2 with measurement, so the known error doesn't cover it.", "The remaining notes are on the crystal's structure and ground state.", "Its opposed Os moments are equal, as in an antiferromagnet, and it counts as ferrimagnetic only because no symmetry relates their sites.", "Without a U, the gap in r²SCAN of a compound with moments on an open d shell can be several times too narrow."]}, "run_times": {"this_property": ["r²SCAN single point with electric field gradients (26 atoms, 120 k-points, spin-polarised): 44 s on 16 vCPUs (Intel Xeon).", "r²SCAN single point (26 atoms, 120 k-points, spin-polarised): 2.6 min on 16 vCPUs (Intel Xeon).", "Together these used 53 vCPU-minutes."]}}